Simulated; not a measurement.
{"formula": "MgIn2Ge", "space_group": "P4/mmm", "property": "electric field gradients and quadrupole couplings", "method": {"name": "r²SCAN", "program": "dft", "known_error": "In our tests on 74 crystals, 83 quadrupole couplings of various elements lay typically 10% from the measured ones, and within 25% four times in five, though small ones can be far off."}, "notes": ["The gradients are for atoms at rest. Vzz is the tensor's principal value of largest size. A coupling is the size of eQVzz/h, for the isotope's tabulated quadrupole moment Q (Stone, IAEA, INDC(NDS)-0833, 2021).", "Spin–orbit coupling is left out, which can move the gradients at and beside In. In our tests it moved some heavy elements' by next to nothing, and Bi's in Bi₂Se₃ by over half."], "caution": "Some of these results are doubtful; see the notes after them.", "structure": {"cell": {"a": 4.361, "c": 4.689}, "sites": [["Mg", "1a", 0, 0, 0], ["In", "2e", 0, 0.5, 0.5], ["Ge", "1c", 0.5, 0.5, 0]], "relaxed_in": "r²SCAN", "starting_structure": "a calculated one from the Alexandria database"}, "values": {"sites": {"Mg": {"Vzz_1e21_V_per_m2": 0.11, "asymmetry": 0.0, "isotope": "25Mg", "quadrupole_coupling_size_MHz": 0.537, "highest_NQR_line_MHz": 0.161}, "In": {"Vzz_1e21_V_per_m2": -3.29, "asymmetry": 0.13, "Vzz_axis": "at right angles to c", "isotope": "115In", "quadrupole_coupling_size_MHz": 61.4, "highest_NQR_line_MHz": 10.2}, "Ge": {"Vzz_1e21_V_per_m2": 6.7, "asymmetry": 0.0, "isotope": "73Ge", "quadrupole_coupling_size_MHz": 31.7, "highest_NQR_line_MHz": 5.29}}}, "ground_state": {"method": "r²SCAN", "program": "dft", "energy_above_hull_meV_per_atom": 179, "magnetic_order": "none"}, "notes_on_the_results": {"notes": ["Among the atoms of In, Vzz lies along 2 different directions.", "By Löwdin's projections, In's p orbital along the axis of Vzz holds 0.77 electrons, and the two across it 0.67 each on average. These counts move charge from anions to cations, so they compare only between sites with like neighbours, and to about 0.03 electron. In our tests an imbalance of under 0.2 electron followed the gradient poorly.", "At Mg and Ge, a coarser mesh of k-points may change the gradient by up to a quarter, or by 0.04 × 10²¹ V/m² where it is small."]}, "run_times": {"this_property": ["r²SCAN single point with electric field gradients (4 atoms, 11,016 k-points): 11 s on 16 vCPUs (AMD EPYC).", "r²SCAN single point with electric field gradients (4 atoms, 4,394 k-points): 48 s on 4 vCPUs (Intel Xeon).", "r²SCAN single point (4 atoms, 2,366 k-points): 35 s on 4 vCPUs (Intel Xeon).", "Together these used 8.5 vCPU-minutes."]}}